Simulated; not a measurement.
{"formula": "CaTeO3", "space_group": "P2_1/c", "property": "relaxed structure and formation energy", "method": {"name": "r²SCAN", "program": "dft", "known_error": "On oxides and halides in our tests, it missed measured formation enthalpies by 0.07 eV per atom and volumes by 1% on average. Its competing phases and elements may have used any of our builds. Put on one zero, their energies agreed within 0.13 meV per atom in nine of ten, but about one magnetic run in fifty ended in another state."}, "notes": ["A learned potential took the relaxation's first steps, and DFT finished it. No distortion of lower symmetry was looked for, except any that an order of spins or orbitals brings, so the crystal may be unstable against one.", "The values with spin–orbit coupling rest on a further run, with no atom moved. All the others leave it out.", "The hull is built from a list of measured and predicted phases of these elements, in the same method. Most of those were relaxed by a learned potential and then loosely by DFT, which in a few left the potential's cell as it was.", "A label such as Ca1 counts that element's sites, in the structure's order.", "The formation energy is relative to fcc Ca, trigonal Te and O₂ molecules.", "A real form can lie above another if it is made at high pressure or temperature. DFT can also misrank two forms, as r²SCAN puts rutile above anatase, and hcp Co above bcc.", "The gap in r²SCAN is typically 20 to 30% too narrow, by our tests."], "structure": {"cell": {"a": 8.51, "b": 5.687, "c": 22.642, "beta": 110.7}, "sites": [["Ca", "4e", 0.0046, 0.1551, 0.3163], ["Ca", "4e", 0.021, 0.2304, 0.0587], ["Ca", "4e", 0.2963, 0.1709, 0.2237], ["Te", "4e", 0.2566, 0.6618, 0.336], ["Te", "4e", 0.3093, 0.2467, 0.4875], ["Te", "4e", 0.3263, 0.7329, 0.1255], ["O", "4e", 0.0771, 0.7405, 0.8589], ["O", "4e", 0.1473, 0.5846, 0.6292], ["O", "4e", 0.154, 0.0707, 0.7757], ["O", "4e", 0.193, 0.0082, 0.0082], ["O", "4e", 0.1631, 0.0216, 0.4976], ["O", "4e", 0.2079, 0.6023, 0.7744], ["O", "4e", 0.2367, 0.046, 0.6454], ["O", "4e", 0.245, 0.2753, 0.4006], ["O", "4e", 0.4689, 0.6582, 0.7046]], "relaxed_in": "r²SCAN", "before_relaxation": {"source": "a measured one from the Crystallography Open Database", "space_group": "P2_1/c", "cell": {"a": 8.401, "b": 5.691, "c": 22.68, "beta": 110.82}, "sites": [["Ca", "4e", 0.0075, 0.1577, 0.3174], ["Ca", "4e", 0.0188, 0.25, 0.0584], ["Ca", "4e", 0.295, 0.1733, 0.2227], ["Te", "4e", 0.2585, 0.6649, 0.3361], ["Te", "4e", 0.3141, 0.25, 0.4879], ["Te", "4e", 0.3299, 0.75, 0.1255], ["O", "4e", 0.0743, 0.7416, 0.8561], ["O", "4e", 0.1462, 0.5884, 0.6278], ["O", "4e", 0.1534, 0.065, 0.7755], ["O", "4e", 0.1823, 0.0159, 0.0027], ["O", "4e", 0.1823, 0.0159, 0.5027], ["O", "4e", 0.2175, 0.5963, 0.7779], ["O", "4e", 0.2419, 0.0475, 0.6449], ["O", "4e", 0.2522, 0.25, 0.4017], ["O", "4e", 0.4707, 0.6572, 0.7037]]}}, "values": {"formation_energy_eV_per_atom": -2.119, "energy_above_hull_meV_per_atom": 15, "cohesive_energy_eV_per_atom": 4.69, "band_gap_eV": 3.6, "gap_is_direct": true, "least_direct_gap_eV": 3.6, "density_g_per_cm3": 4.19, "volume_Å3_per_atom": 17.09, "magnetic_order": "none", "formation_energy_with_spin_orbit_eV_per_atom": -2.109, "band_gap_with_spin_orbit_eV": 3.6, "least_direct_gap_with_spin_orbit_eV": 3.6, "dimensions_of_bonding": 3, "is_polar": false, "nearest_neighbours_Å": {"Te–O": 1.85, "Ca–O": 2.22}, "neighbours": {"Ca1": "8 O at 2.35 to 2.75 Å", "Ca2": "7 O at 2.30 to 2.56 Å", "Ca3": "6 O at 2.22 to 2.53 Å [1 more O at 3.11 Å]", "Te1, Te2 and Te3": "3 O at 1.85 to 1.88 Å [TeO₃ trigonal pyramid]", "O1, O4, O5 and O9": "1 Te at 1.85 to 1.88 Å and 2 Ca at 2.30 to 2.56 Å", "O2, O3 and O7": "1 Te at 1.87 to 1.88 Å and 3 Ca at 2.31 to 2.75 Å", "O6": "1 Te at 1.87 Å and 3 Ca (1 at 2.22, 1 at 2.60 and 1 at 2.68 Å)", "O8": "1 Te at 1.85 Å and 1 Ca at 2.35 Å"}, "shortest_distances_of_other_pairs_Å": {"Ca–Ca": 3.65}, "lowest_mixture_of_other_formulas": [{"formula": "Ca4Te5O14", "space_group": "Pbca", "share_of_atoms": 0.767, "formation_energy_eV_per_atom": -2.008, "structure_is_from": "the Materials Project"}, {"formula": "Ca3TeO6", "space_group": "P2_1/c", "share_of_atoms": 0.222, "formation_energy_eV_per_atom": -2.618, "structure_is_from": "the Materials Project"}, {"formula": "Te", "share_of_atoms": 0.011}], "energy_above_that_mixture_meV_per_atom": 2}, "measured": ["Measured at an unlisted temperature: a = 8.401 Å, b = 5.691 Å, c = 22.680 Å and β = 110.82° (Stöger et al., Acta Crystallographica B, 2009; COD 2104346). The relaxed volume is 1.1% larger. In the measured cell, the relaxed fractional coordinates put every atom within 0.17 Å of its measured place.", "Measured on CaTeO3 (phase not stated): formation enthalpy -1123 kJ/mol.", "Measured: volume 16.89 Å³/atom (diffraction)."], "notes_on_the_results": {"notes": ["Through its 8 O, Ca1 shares edges with 6 Ca and 3 Te, and corners with 1 Ca and 2 Te. Through its 7 O, Ca2 shares edges with 4 Ca and 1 Te, and corners with 1 Ca and 5 Te. Through its 6 O, Ca3 shares edges with 4 Ca and 1 Te, and corners with 2 Ca (Ca–O–Ca 128°) and 4 Te. Through their 3 O, Te1 and Te3 each share edges with 2 Ca, and corners with 4 Ca. Through its 3 O, Te2 shares an edge with 1 Ca, and corners with 3 Ca.", "The crystal lies 15 meV per atom above another structure of this formula, in space group P4_3. That structure has a formation energy of −2.134 eV per atom and 16.3 Å³ per atom, and is listed with 100 atoms in its primitive cell. On its own mesh of k-points, that structure's gap is 3.3 eV in r²SCAN. The Materials Project or the COD lists a sample in that space group.", "The relaxed crystal is itself among the listed phases, one from the Materials Project, and the Materials Project or the COD lists a sample in its space group.", "No moments survive from a start with parallel spins.", "The band gap is direct, at Γ."]}, "run_times": {"relaxation_and_ground_state": ["The learned potential PET-MAD, first guess at the structure, which DFT may not use (60 atoms): 16 s on 4 vCPUs (AMD EPYC).", "r²SCAN single point, 3 runs (60 atoms): from 16 s (8 k-points) to 47 s (50 k-points) on 16 vCPUs (AMD EPYC), summing to 96 s.", "r²SCAN relaxation (60 atoms, 12 k-points, 8 steps): 40 s on 16 vCPUs (AMD EPYC).", "r²SCAN single point with band energies, 2 runs (60 atoms, 12 k-points): 25 s (bands at 10 k-points) and 63 s (bands at 57 k-points) on 16 vCPUs (AMD EPYC).", "r²SCAN+SOC single point with band energies (60 atoms, 8 k-points, bands at 11 k-points): 82 s on 16 vCPUs (AMD EPYC).", "Together these used 83 vCPU-minutes."]}}